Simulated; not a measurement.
{"formula": "Ba4GeSiS8", "space_group": "Pmc2_1", "property": "surface energy and band edges", "of": {"face": "(0 1 0)", "termination": "Ba, with 2 S at 0.32 Å beneath it as cut"}, "method": {"name": "r²SCAN+rVV10 on a slab, with HSE06 for the band edges that are marked so", "program": "dft", "known_error": "In our tests on ten faces, ionisation energies were on average 0.4 eV off in HSE06 and 0.8 in r²SCAN, and up to 1.1 and 1.7 too low (MgO), and seven faces' affinities 0.3 and 0.4 eV off on average, and up to 0.9 and 1.2; the surface energy is untested."}, "notes": ["The band edges are the crystal's own, and leave out the face's states in the gap.", "The cut breaks 9.9 Ba–S (3.24 to 3.30 Å) bonds per nm², for the two new faces together.", "The slab is bare and stoichiometric. A learned potential (PET-OMat) chose its cut and starting positions, from which r²SCAN+rVV10 relaxed it, with its middle held. A reconstruction may have been missed.", "The remaining notes are on the crystal's structure and ground state.", "The gap in r²SCAN+rVV10 is typically 20 to 30% too narrow, by our tests."], "structure": {"cell": {"a": 6.797, "b": 12.151, "c": 8.944}, "sites": [["Ba", "2a", 0, 0.0796, 0], ["Ba", "2a", 0, 0.3285, 0.3545], ["Ba", "2b", 0.5, 0.1569, 0.6138], ["Ba", "2b", 0.5, 0.4207, 0.9607], ["Ge", "2a", 0, 0.3256, 0.7518], ["Si", "2b", 0.5, 0.1742, 0.2118], ["S", "2a", 0, 0.1539, 0.6685], ["S", "2a", 0, 0.3478, 0.9954], ["S", "2b", 0.5, 0.1542, 0.9765], ["S", "2b", 0.5, 0.3389, 0.2894], ["S", "4c", 0.2469, 0.1003, 0.3036], ["S", "4c", 0.2659, 0.3944, 0.6524]], "relaxed_in": "r²SCAN+rVV10", "starting_structure": "a calculated one from the Materials Project", "slab": {"atoms": 56, "thickness_A": 24.3, "surface_cell": {"a": 6.8, "b": 8.94, "gamma": 90.0}}}, "values": {"surface_energy_J_per_m2": 0.37, "ionisation_energy_eV": 4.82, "electron_affinity_eV": 1.89, "ionisation_energy_hse06_eV": 5.16, "electron_affinity_hse06_eV": 1.59, "gap_at_face_eV": 2.83, "filled_surface_states_above_valence_top_eV": 0.1, "tensile_surface_stress_averaged_over_directions_N_per_m": 0.2, "outer_atoms_move_out_from_slab_middle_A": {"Ba": -0.19}}, "ground_state": {"method": "r²SCAN+rVV10", "program": "dft", "energy_above_hull_meV_per_atom": 10, "magnetic_order": "none"}, "notes_on_the_results": {"notes": ["Another cut of this face gives 0.38 J/m²."]}, "run_times": {"this_property": ["The learned potential PET-OMat, first guess at the structure, which DFT may not use (28 atoms): 8 s on 4 vCPUs (Intel Xeon).", "The learned potential PET-OMat, screening and relaxations of candidate slabs, 3 runs (at most 128 atoms): from 98 s (1 face) to 7.8 min (12 faces) on 16 vCPUs, summing to 12 min.", "r²SCAN+rVV10 relaxation in a fixed cell, 10 runs (cell with vacuum): from 17 s (28 atoms, 6 k-points, 4 steps) to 2.0 min (84 atoms, 4 k-points, 7 steps) on 16 vCPUs (AMD EPYC), summing to 9.3 min.", "r²SCAN+rVV10 single point, 6 runs (28 atoms): from 14 s (4 k-points, cell with vacuum) to 35 s (24 k-points) on 4 vCPUs (AMD EPYC), summing to 2.5 min.", "r²SCAN+rVV10 single point, 13 runs: from 16 s (56 atoms, 2 k-points, cell with vacuum) to 46 s (84 atoms, 6 k-points, cell with vacuum) on 16 vCPUs (AMD EPYC), summing to 6.7 min.", "r²SCAN+rVV10 single point with band energies, 5 runs (cell with vacuum): from 71 s (56 atoms, 9 k-points, bands at 16 k-points) to 2.7 min (84 atoms, 6 k-points, bands at 14 k-points) on 16 vCPUs (AMD EPYC), summing to 9.6 min.", "r²SCAN+rVV10 single point with band energies, 2 runs (28 atoms, bands at 1 k-point): 20 s (12 k-points) and 27 s (18 k-points) on 4 vCPUs (AMD EPYC).", "HSE06 single point with band energies (28 atoms, 18 k-points, bands at 2 k-points): 39 s on 32 vCPUs (AMD EPYC).", "HSE06 single point, 5 runs (cell with vacuum): from 20 s (28 atoms, 4 k-points) to 1.8 min (56 atoms, 2 k-points) on 16 vCPUs (AMD EPYC), summing to 4.7 min.", "Together these used 12 vCPU-hours.", "These runs were for 5 cuts of its faces together."]}}